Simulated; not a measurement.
{"formula": "La5B4N9", "space_group": "Pbcm", "property": "Seebeck coefficient against doping and temperature", "of": {"carriers": "electrons"}, "method": {"name": "Boltzmann equation at a constant relaxation time, on r²SCAN's bands with spin–orbit coupling", "program": "The DFT code and BoltzTraP2 26.3.1", "known_error": "In our only tests with gaps over 1 eV in r²SCAN, on three oxides and TiCoSb, whose gaps reach 2.2 eV, it fell short of all 14 measured coefficients, typically by a third. Our checks add no k-points between the lines that a note describes, so a value can occasionally be off by several times what they show, above all where many bands cross near an edge, as in a supercell."}, "notes": ["Each mass is that of one parabolic band with as many electrons and the same conductivity or Seebeck coefficient.", "The values without an axis are for grains of all orientations side by side.", "While one sign of carrier conducts, the coefficient depends on how the relaxation time changes with energy, and not on its length. The second set of values has scattering in proportion to the density of states, which in doped crystals missed measurements by more, nearly always falling short, and sometimes had the wrong sign.", "The highest power factor is sought among the dopings of 10¹⁷ to 10²¹ per cm³ that give the coefficient the carriers' own sign, and leave the Fermi level within 0.5 eV of the gap.", "Doping only moves the Fermi level in the static crystal's bands, which is crude at 10²¹ per cm³. Phonon drag and polarons are left out, and whether the crystal can be so doped or so heated isn't calculated.", "The remaining notes are on the crystal's structure and ground state.", "The gap in r²SCAN is typically 20 to 30% too narrow, by our tests."], "structure": {"cell": {"a": 9.804, "b": 12.632, "c": 7.704}, "sites": [["La", "4c", 0.0101, 0.25, 0], ["La", "4d", 0.0053, 0.0049, 0.25], ["La", "4d", 0.3602, 0.8218, 0.25], ["La", "8e", 0.3456, 0.0853, 0.0035], ["B", "4d", 0.2441, 0.2588, 0.25], ["B", "4d", 0.4336, 0.5855, 0.25], ["B", "8e", 0.2263, 0.6288, 0.094], ["N", "4d", 0.1541, 0.3533, 0.25], ["N", "4d", 0.16, 0.6758, 0.25], ["N", "4d", 0.1785, 0.1533, 0.25], ["N", "4d", 0.3916, 0.2735, 0.25], ["N", "4d", 0.4669, 0.0022, 0.25], ["N", "8e", 0.1426, 0.5865, 0.5392], ["N", "8e", 0.3758, 0.6205, 0.0832]], "relaxed_in": "r²SCAN", "starting_structure": "a calculated one from the Materials Project"}, "values": {"net_doping_per_cm3": [1e+18, 1e+19, 1e+20, 1e+21], "seebeck_coefficient_microvolt_per_K": {"300 K": [-598, -401, -214, -59], "600 K": [-681, -483, -287, -102], "900 K": [-718, -520, -322, -128]}, "seebeck_coefficient_with_scattering_by_density_of_states_microvolt_per_K": {"300 K": [-520, -325, -155, -29], "600 K": [-627, -430, -238, -70], "900 K": [-677, -479, -283, -99]}, "seebeck_coefficient_by_axis_microvolt_per_K": {"a": {"300 K": [-558, -362, -183, -47], "600 K": [-658, -460, -266, -99], "900 K": [-707, -509, -312, -128]}, "b": {"300 K": [-597, -400, -211, null], "600 K": [-670, -472, -275, null], "900 K": [-703, -504, -306, -108]}, "c": {"300 K": [-631, -433, -238, -75], "600 K": [-706, -508, -310, -122], "900 K": [-739, -541, -343, -145]}}, "conductivity_over_relaxation_time_1e18_per_ohm_m_s": {"300 K": [0.02, 0.2, 2.0, 17], "600 K": [0.018, 0.18, 1.7, 15], "900 K": [0.015, 0.15, 1.5, 13]}, "conductivity_over_relaxation_time_by_axis_1e18_per_ohm_m_s": {"a": {"300 K": [0.014, 0.13, 1.2, 7.0], "600 K": [0.0092, 0.091, 0.87, 6.4], "900 K": [0.0073, 0.072, 0.7, 5.7]}, "b": {"300 K": [0.029, 0.29, 2.9, null], "600 K": [0.024, 0.24, 2.4, null], "900 K": [0.02, 0.2, 1.9, 15]}, "c": {"300 K": [0.018, 0.18, 1.9, 20], "600 K": [0.019, 0.19, 1.9, 19], "900 K": [0.018, 0.18, 1.8, 17]}}, "undoped_seebeck_coefficient_microvolt_per_K": {"900 K": -441}, "undoped_seebeck_coefficient_with_scattering_by_density_of_states_microvolt_per_K": {"900 K": -487}, "undoped_seebeck_coefficient_by_axis_microvolt_per_K": {"a": {"900 K": -389}, "b": {"900 K": -734}, "c": {"900 K": -238}}, "undoped_conductivity_over_relaxation_time_1e18_per_ohm_m_s": {"900 K": 0.00048}, "undoped_conductivity_over_relaxation_time_by_axis_1e18_per_ohm_m_s": {"a": {"900 K": 0.00024}, "b": {"900 K": 0.00052}, "c": {"900 K": 0.00069}}, "undoped_carriers_of_each_sign_per_cm3": {"900 K": 2.3e+16}, "fermi_level_above_the_conduction_band_bottom_eV": {"300 K": [-0.11, -0.05, 0.02, 0.15], "600 K": [-0.28, -0.16, -0.04, 0.13], "900 K": [-0.48, -0.3, -0.11, 0.11]}, "conductivity_mass_in_electron_masses": {"300 K": [1.4, 1.4, 1.4, 1.7], "600 K": [1.6, 1.6, 1.6, 1.9], "900 K": [1.9, 1.9, 1.9, 2.2]}, "seebeck_mass_in_electron_masses": {"300 K": [2.3, 2.3, 2.3, 2.0], "600 K": [2.1, 2.1, 2.1, 1.8], "900 K": [1.9, 1.9, 1.9, 1.6]}, "highest_power_factor_over_relaxation_time_1e10_W_per_m_K2_s": {"300 K": 10, "600 K": 20, "900 K": 24}, "doping_at_that_power_factor_per_cm3": {"300 K": 2e+20, "600 K": 4e+20, "900 K": 5e+20}, "seebeck_coefficient_at_that_power_factor_microvolt_per_K": {"300 K": -149, "600 K": -173, "900 K": -185}, "gap_of_these_bands_eV": 1.56}, "ground_state": {"method": "r²SCAN", "program": "dft", "energy_above_hull_meV_per_atom": 3, "magnetic_order": "none"}, "notes_on_the_results": {"notes": ["The bands have a gap of 1.56 eV, against a gap of 1.56 eV without spin–orbit coupling. r²SCAN puts empty f bands too low and filled ones too high, so these results would be unreliable if the narrow f bands of La lay near a band edge, which this calculation doesn't tell.", "The sums count the calculated bands' states within 1.2 eV of the band edges, with BoltzTraP2's limit on the Fermi function's argument (fd._FD_XMAX) set to 60. For the second set, our script finds the mean squared velocity at each energy in bins of 0.005 meV, on up to eight randomly shifted k-meshes.", "BoltzTraP2 interpolated the bands from 140 k-points that symmetry leaves distinct, and misses further points near the edges by about 1 meV. The crystal's lattice planes lie up to 12.6 Å apart, so each k-point near a band edge was put on a line of 12 across the zone, at right angles to those planes. As a check, the sums were repeated with lines of half as many, and with a Fourier series that is smoother from one line to the next, each time with other random shifts. That changes the given tables of Seebeck coefficients and conductivities by 5% or less, with a coefficient's size taken as at least 86 μV/K and at most 500. Any that it changes by over 5%, or doesn't give, is null, as is an axis's coefficient wherever its conductivity is. So is any mass or power factor that rests on one, or itself changes by over 10%, or whose best doping isn't settled.", "The undoped values hang on the gap, and the coefficient above all on the assumption that electrons and holes have the same relaxation time. At 900 K they hold only for a perfect crystal, since a real one's defects can outnumber so few carriers. At 300 and 600 K so few carriers cross the gap that they aren't given."]}, "run_times": {"this_property": ["r²SCAN+SOC single point with band energies, 2 runs (72 atoms, 12 k-points): 4.5 min (bands at 16 k-points) and 8.9 min (bands at 53 k-points) on 16 vCPUs (Intel Xeon).", "r²SCAN+SOC single point with band energies, 2 runs (72 atoms, 12 k-points): 8.8 min (bands at 51 k-points) and 11 min (bands at 50 k-points) on 16 vCPUs (Intel Xeon).", "BoltzTraP2, band interpolation and Boltzmann transport, 3 runs (72 atoms, 33 bands): from 9 s (140 irreducible k-points) to 11 s (80 irreducible k-points) on 4 vCPUs (AMD EPYC), summing to 29 s.", "Together these used 9.0 vCPU-hours."]}}